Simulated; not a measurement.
{"formula": "SrPdBi2", "space_group": "P4/nmm", "property": "relaxed structure and formation energy", "method": {"name": "r²SCAN+rVV10", "program": "dft", "known_error": "On compounds with a large volume per atom in our tests, it missed measured formation enthalpies by 0.06 eV per atom and volumes by 1.7% on average. Its competing phases and elements may have used any of our builds. Put on one zero, their energies agreed within 0.13 meV per atom in nine of ten, but about one magnetic run in fifty ended in another state."}, "notes": ["A learned potential took the relaxation's first steps, and DFT finished it. No distortion of lower symmetry was looked for, except any that an order of spins or orbitals brings, so the crystal may be unstable against one.", "The values with spin–orbit coupling rest on a further run, with no atom moved. All the others leave it out. In our tests on four compounds of Pb, formation energies lay 0.12 eV per atom below measured enthalpies on average without the coupling, and 0.03 below with it.", "The hull is built from a list of measured and predicted phases of these elements, in the same method. Most of those were relaxed by a learned potential and then loosely by DFT, which in a few left the potential's cell as it was.", "In our tests the cohesive energies of 22 transition metals missed by 0.4 eV per atom on average, and a compound carries its elements' errors in proportion.", "Without spin–orbit coupling, which lowers free atoms of Tl, Pb, Bi and Po, the cohesive energy is too high.", "The states at the Fermi level are averaged over about 0.1 eV.", "A label such as Bi1 counts that element's sites, in the structure's order.", "The formation energy is relative to fcc Sr (ferromagnetic in r²SCAN+rVV10, unlike the real metal; the moments lower that metal by about 8 meV per Sr atom), fcc Pd (ferromagnetic in r²SCAN+rVV10, unlike the real metal; the moments lower that metal by about 10 meV per Pd atom) and rhombohedral Bi.", "Our list of phases has no other structure of this formula, so none was compared."], "values": {"formation_energy_eV_per_atom": -0.644, "energy_above_hull_meV_per_atom": 32, "cohesive_energy_eV_per_atom": 3.52, "band_gap_eV": 0.0, "states_at_fermi_level_per_eV_per_atom": 0.52, "unenhanced_sommerfeld_coefficient_mJ_per_K2_per_mol_of_atoms": 1.23, "density_g_per_cm3": 9.02, "volume_Å3_per_atom": 28.18, "magnetic_order": "none", "formation_energy_with_spin_orbit_eV_per_atom": -0.623, "band_gap_with_spin_orbit_eV": 0.0, "states_at_fermi_level_with_spin_orbit_per_eV_per_atom": 0.53, "dimensions_of_bonding": 3, "is_polar": false, "nearest_neighbours_Å": {"Pd–Bi": 2.76, "Bi–Bi": 3.31, "Sr–Pd": 3.42}, "neighbours": {"Sr": "4 Pd at 3.42 Å and 8 Bi (4 at 3.47 and 4 at 3.53 Å) [1 more Bi at 3.95 Å]", "Pd": "4 Bi at 2.76 Å, 4 Pd at 3.31 Å and 4 Sr at 3.42 Å", "Bi1": "4 Bi at 3.31 Å and 4 Sr at 3.53 Å", "Bi2": "4 Pd at 2.76 Å and 4 Sr at 3.47 Å [1 more Sr at 3.95 Å]"}, "lowest_mixture_of_other_formulas": [{"formula": "Sr2Pd3Bi4", "space_group": "I4/mmm", "share_of_atoms": 0.562, "formation_energy_eV_per_atom": -0.66, "structure_is_by_analogy": true}, {"formula": "Sr2Bi3", "space_group": "Pnna", "share_of_atoms": 0.312, "formation_energy_eV_per_atom": -0.855, "structure_is_from": "the Materials Project"}, {"formula": "PdBi", "space_group": "P6_3/mmc", "share_of_atoms": 0.125, "formation_energy_eV_per_atom": -0.306, "structure_is_from": "the Materials Project"}], "energy_above_that_mixture_meV_per_atom": 32}, "structure": {"origin_choice": 2, "cell": {"a": 4.683, "c": 10.279}, "sites": [["Sr", "2c", 0.25, 0.25, 0.2428], ["Pd", "2a", 0.75, 0.25, 0], ["Bi", "2b", 0.75, 0.25, 0.5], ["Bi", "2c", 0.25, 0.25, 0.8583]], "relaxed_in": "r²SCAN+rVV10", "before_relaxation": {"source": "a calculated one from the Alexandria database", "space_group": "P4/nmm", "origin_choice": 2, "cell": {"a": 4.744, "c": 10.33}, "sites": [["Sr", "2c", 0.25, 0.25, 0.2393], ["Pd", "2a", 0.75, 0.25, 0], ["Bi", "2b", 0.75, 0.25, 0.5], ["Bi", "2c", 0.25, 0.25, 0.8553]]}}, "notes_on_the_results": {"notes": ["The relaxed crystal is itself among the listed phases, one from Alexandria.", "No lower state came from starting with parallel or opposed spins."]}, "run_times": {"relaxation_and_ground_state": ["The learned potential PET-MAD, first guess at the structure, which DFT may not use (8 atoms): 9 s on 4 vCPUs (AMD EPYC).", "r²SCAN+rVV10 single point, 6 runs (8 atoms): from 6 s (144 k-points, light settings) to 13 s (144 k-points, spin-polarised, light settings) on 4 vCPUs (AMD EPYC), summing to 57 s.", "r²SCAN+rVV10 single point, 3 runs (16 atoms, 72 k-points, spin-polarised, light settings): 8 to 19 s each on 16 vCPUs, summing to 38 s.", "r²SCAN+rVV10 relaxation (8 atoms, 192 k-points, 6 steps): 19 s on 4 vCPUs (Intel Xeon 6975P-C).", "r²SCAN+rVV10 relaxation (8 atoms, 384 k-points, 4 steps): 9 s on 16 vCPUs (AMD EPYC).", "r²SCAN+rVV10 single point with band energies (8 atoms, 196 k-points, bands at 121 k-points): 57 s on 4 vCPUs (Intel Xeon Platinum 8259CL).", "r²SCAN+rVV10 single point with density of states (8 atoms, 72 k-points, 576-point k-mesh for the density of states): 11 s on 4 vCPUs (AMD EPYC).", "r²SCAN+rVV10+SOC single point with density of states (8 atoms, 72 k-points, 576-point k-mesh for the density of states): 3 s on one H100 GPU.", "Together these used 23 vCPU-minutes and 3 s of an H100."]}}